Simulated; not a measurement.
{"formula": "C3H8ClNO2", "space_group": "P2_1/c", "property": "Bader charges", "method": {"name": "r²SCAN+rVV10, with Bader's analysis of the density", "program": "our DFT code", "known_error": "In our tests on over 100 crystals, our DFT code's and VASP's mean charges of an element differed by 0.01 e in the median, and by about 0.3 e at most, in perchlorates, where our DFT code's match a calculation with all the electrons."}, "notes": ["Sites are numbered by element in the order of the structure's list, and are given only where an element's atoms differ by 0.05 e or more.", "A Bader charge is not an oxidation state: in a salt it's usually smaller, and in an alloy it also counts how the atoms share the space.", "Our own script averages the atoms' charges, and gives any maximum of the density on a bond between two like atoms of a non-metal or metalloid to those atoms.", "The remaining notes are on the crystal's structure and ground state.", "In a crystal of molecules, the gap in r²SCAN+rVV10 was typically 35 to 45% narrower than by G₀W₀ in our tests."], "values": {"mean_charges_e": {"C": 0.79, "H": 0.24, "O": -1.2, "N": -1.16, "Cl": -0.76}, "charges_of_unlike_sites_e": {"C1": 1.68, "C2": 0.38, "C3": 0.3, "H1": 0.06, "H2": 0.12, "H3": 0.09, "H4": 0.14, "H5": 0.08, "H6": 0.48, "H7": 0.5, "H8": 0.5, "O1": -1.16, "O2": -1.25}, "mean_basin_volumes_Å3": {"C": 7.2, "H": 4.8, "O": 15.8, "N": 12.2, "Cl": 33.3}}, "structure": {"cell": {"a": 8.263, "b": 12.43, "c": 5.464, "beta": 100.91}, "sites": [["C", "4e", 0.0888, 0.1297, 0.3101], ["C", "4e", 0.1832, 0.6151, 0.1166], ["C", "4e", 0.2011, 0.0971, 0.1368], ["H", "4e", 0.1272, 0.6096, 0.9201], ["H", "4e", 0.1481, 0.1197, 0.9458], ["H", "4e", 0.2327, 0.6957, 0.159], ["H", "4e", 0.219, 0.0101, 0.1431], ["H", "4e", 0.2792, 0.5548, 0.1675], ["H", "4e", 0.3565, 0.2307, 0.2051], ["H", "4e", 0.4207, 0.1265, 0.3913], ["H", "4e", 0.438, 0.126, 0.0851], ["O", "4e", 0.0617, 0.5917, 0.2691], ["O", "4e", 0.1319, 0.1812, 0.5], ["N", "4e", 0.3635, 0.148, 0.2111], ["Cl", "4e", 0.4614, 0.6164, 0.7353]], "relaxed_in": "r²SCAN+rVV10", "starting_structure": "a measured one from the Crystallography Open Database"}, "ground_state": {"method": "r²SCAN+rVV10", "program": "our DFT code", "energy_above_hull_meV_per_atom": 162, "magnetic_order": "none"}, "notes_on_the_results": {"notes": ["The remaining notes are on the crystal's structure and ground state.", "Its volume ends 5% smaller than in the measured structure from which it began. The calculation leaves out thermal and zero-point expansion.", "Another structure of this formula, a measured one (COD 5000112) in space group P2_12_12_1, made of separate Cl and C₃H₈O₂N groups whose atoms are bonded differently, lies 42 meV per atom below the crystal."]}, "run_times": {"this_property": ["Our DFT code, r²SCAN+rVV10 single point with Bader charges (60 atoms, 84 k-points): 29 s on 16 vCPUs (AMD EPYC)."]}}